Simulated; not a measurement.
{"material": "amorphous Ni₅₉Al₂₂Nb₁₂W₇", "nominal_atomic_percent": {"Al": 22.0, "Nb": 12.0, "Ni": 59.0, "W": 7.0}, "how_its_cells_were_made": "The learned potential PET-MAD-S 1.6 cooled 6 melts of about 100 atoms (starting temperature 2000 to 2300 K) at 22 to 25 K/ps, with its pressure corrected to DFT's, to 45% of their starting temperature, and then to 300 K in a few ps. VASP, in r²SCAN at one k-point, without spin, then relaxed each glass's atoms and volume at 0 K. So fast a quench leaves more disorder than a real glass has, and the composition may really crystallise or unmix.", "cell": "Number 4 of 6. One cell's values scatter about the glass's.", "atoms_in_the_cell": {"Al": 22, "Nb": 12, "Ni": 59, "W": 7}, "structure": {"method": "A learned potential's quench, relaxed in r²SCAN by VASP.", "cubic_cell_side_angstrom": 10.791, "positions_angstrom": {"Al": [[9.51, 6.38, 7.17], [8.74, 9.02, 3.84], [2.16, 4.09, 4.63], [4.85, 7.88, 7.62], [6.45, 3.48, 4.06], [8.3, 8.93, 6.98], [9.81, 3.62, 7.6], [3.01, 6.44, 8.83], [1.62, 5.44, 0.18], [2.06, 6.94, 2.23], [9.13, 4.74, 1.58], [7.55, 2.25, 8.36], [2.31, 2.57, 10.39], [10.1, 10.62, 1.99], [2.14, 8.95, 3.99], [2.12, 7.85, 6.34], [8.22, 9.28, 0.38], [6.79, 0.17, 6.45], [5.62, 3.68, 9.15], [1.15, 10.53, 6.44], [9.07, 2.53, 10.69], [6.3, 7.7, 3.45]], "Nb": [[4.33, 5.44, 3.32], [1.58, 1.93, 2.63], [4.25, 9.03, 1.95], [9.66, 0.55, 7.83], [10.63, 2.15, 4.94], [9.92, 6.26, 3.91], [3.93, 10.07, 6.05], [5.96, 5.94, 5.65], [0.38, 7.23, 9.25], [8.26, 6.66, 10.17], [7.99, 1.01, 3.72], [3.01, 3.7, 7.59]], "Ni": [[9.19, 8.8, 9.12], [0.41, 3.48, 0.67], [9.61, 0.25, 10.27], [3.61, 4.47, 10.04], [8.23, 2.19, 5.97], [5.8, 6.16, 9.81], [4.42, 3.7, 5.43], [0.7, 10.11, 9.12], [9.79, 4.83, 9.88], [10.71, 8.71, 7.32], [8.31, 4.76, 5.86], [4.37, 1.64, 9.75], [0.57, 10.69, 3.98], [6.21, 8.58, 5.86], [6.18, 7.87, 0.76], [7.43, 10.77, 8.98], [8.18, 7.22, 5.33], [2.55, 0.84, 8.21], [1.59, 6.49, 4.46], [1.12, 5.89, 7.13], [5.44, 1.48, 4.9], [0.07, 8.35, 2.66], [9.86, 2.2, 2.25], [7.42, 4.25, 10.58], [10.56, 6.6, 1.01], [10.79, 4.6, 5.53], [2.64, 8.89, 8.33], [0.43, 4.39, 2.93], [8.95, 3.65, 3.87], [8.0, 0.74, 1.2], [9.45, 10.63, 5.52], [0.96, 2.35, 7.02], [5.52, 9.97, 4.11], [10.7, 8.99, 0.31], [3.38, 5.81, 6.0], [3.48, 1.08, 1.24], [1.15, 4.38, 8.98], [7.42, 3.0, 1.91], [4.14, 7.78, 4.65], [6.59, 1.91, 10.59], [8.39, 7.33, 1.96], [4.94, 5.4, 7.77], [7.02, 9.64, 2.29], [4.78, 10.3, 8.5], [3.38, 0.23, 3.5], [4.36, 8.29, 10.03], [7.79, 4.76, 8.31], [2.11, 7.96, 0.06], [2.67, 4.22, 1.83], [6.38, 3.53, 6.74], [4.02, 6.36, 0.82], [10.7, 8.39, 5.08], [6.65, 8.57, 9.28], [1.82, 9.9, 1.79], [0.88, 0.86, 0.4], [3.95, 2.72, 3.29], [7.48, 5.6, 3.63], [0.19, 2.11, 9.26], [7.14, 6.9, 7.62]], "W": [[4.76, 1.75, 7.31], [5.63, 1.06, 2.37], [2.91, 10.33, 10.3], [6.37, 5.58, 1.55], [2.82, 1.62, 5.45], [5.01, 3.47, 1.05], [5.67, 10.42, 0.1]]}}, "density": {"method": "The volume that VASP's r²SCAN gave after the learned potential's quench.", "known_error": "Against 31 measured amorphous metals it was 3% high on average, and its root-mean-square error in a change was 9%.", "g_per_cm3": 8.53}, "resistivity": {"method": "Calculated by the Kubo–Greenwood formula, in r²SCAN without spin, by our plane-wave PAW DFT code, at 500 eV on a shifted 3×3×3 mesh. The formula's delta function is broadened to a half-width of 0.1 eV at 1/e of its height. The conductivity is averaged over the axes. The structure is VASP's relaxed one, with no thermal motion, so the temperature enters only by the Fermi function. Spin–orbit coupling, localisation beyond the cell, and a real sample's impurities, voids and surfaces are left out.", "known_error": "It narrowly missed our bar on 93 measured amorphous metals with under 40% of Mn, Fe and Co. It was about 10% low on average, and the root-mean-square error of the logarithm was 26% (32% among films), against 53% for one constant. By a split made afterwards, the 71 that are based on transition metals give 21% against 28%, with 83% of clearly different pairs in the right order, where our bar is 85%. All ten that measure over 300 µΩ cm came out at 0.4 to 0.7 of that. Only one of the 93 held nitrogen, and none was a boride or phosphide of an early transition metal.", "cautions": ["Some of these results are doubtful; see the notes after them."], "at_300_k_microohm_cm": 157.0, "at_other_broadenings_microohm_cm": {"0.05 eV": 162.0, "0.2 eV": 152.0, "0.4 eV": 150.0}, "notes_on_the_results": {"cautions": ["In this cell, Bragg reflections are stronger than in most of our glasses, and such partial order can lower the resistivity.", "Among the checked alloys that were calculated at 100 to 200 µΩ cm, one constant did as well as this method (22%), so a small difference from another such alloy may not be real."]}}, "density_of_states": {"method": "Our sums over the same levels, in r²SCAN without spin, by our plane-wave PAW DFT code, each broadened by exp(−x²/s²) with s = 0.15 eV, and counting both spins.", "known_error": "It wasn't checked against measurements. A measured Sommerfeld coefficient is larger than the bare one, by the electrons' coupling to vibrations and spins.", "at_the_fermi_level_per_ev_and_atom": 0.68}, "run_times": ["r²SCAN ground state and Kubo–Greenwood sums in our DFT code (100 atoms): 195 s on 16 vCPUs (AMD EPYC)."]}